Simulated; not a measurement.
{"formula": "Mg3Au3Al2", "space_group": "P6_3/mcm", "property": "electric field gradients and quadrupole couplings", "method": {"name": "r²SCAN", "program": "dft", "known_error": "These runs use's own PAW data, which differ from the ground state's."}, "notes": ["The gradients are for atoms at rest. Vzz is the tensor's principal value of largest size. A coupling is the size of eQVzz/h, for the isotope's tabulated quadrupole moment Q (Stone, IAEA, INDC(NDS)-0833, 2021).", "Spin–orbit coupling is left out, which can move the gradients at and beside Au. In our tests it moved some heavy elements' by next to nothing, and Bi's in Bi₂Se₃ by over half."], "caution": "Some of these results are doubtful; see the notes after them.", "structure": {"cell": {"a": 7.859, "c": 5.325}, "sites": [["Mg", "6g", 0.2495, 0, 0.25], ["Au", "6g", 0.6033, 0, 0.25], ["Al", "4d", "1/3", "2/3", 0]], "relaxed_in": "r²SCAN", "starting_structure": "a calculated one from the Alexandria database"}, "values": {"sites": {"Mg": {"Vzz_1e21_V_per_m2": -1.28, "asymmetry": 0.06, "isotope": "25Mg", "quadrupole_coupling_size_MHz": 6.14, "highest_NQR_line_MHz": 1.84}, "Au": {"Vzz_1e21_V_per_m2": 2.64, "asymmetry": 0.53, "Vzz_axis": "along c", "isotope": "197Au", "quadrupole_coupling_size_MHz": 34.9, "highest_NQR_line_MHz": 18.3}, "Al": {"Vzz_1e21_V_per_m2": -1.13, "asymmetry": 0.0, "isotope": "27Al", "quadrupole_coupling_size_MHz": 3.99, "highest_NQR_line_MHz": 1.2}}}, "ground_state": {"method": "r²SCAN", "program": "dft", "energy_above_hull_meV_per_atom": 29, "magnetic_order": "none"}, "notes_on_the_results": {"notes": ["At Au, a coarser mesh of k-points changes the gradient by 19%.", "By Löwdin's projections in the DFT code, Au's d orbitals hold 9.71 electrons, and dxy + dx²−y² − (dxz + dyz)/2 − dz² is −0.01, with z along the axis of Vzz. These counts move charge from anions to cations, so they compare only between sites with like neighbours, and to about 0.03 electron. A positive imbalance makes Vzz more positive, but uneven p orbitals, which aren't counted, often outweigh it.", "The gradient at Au is less sure than the known error says. Those of linear gold(I) were 11 to 38% too small, and those of square-planar gold(III) up to 1.9 mm/s off, most of all where the measured one is near zero.", "At Mg and Al, a coarser mesh of k-points may change the gradient by up to a quarter, or by 0.04 × 10²¹ V/m² where it is small."]}, "run_times": {"this_property": ["r²SCAN single point with electric field gradients (16 atoms, 768 k-points): 89 s on 4 vCPUs (Intel Xeon).", "r²SCAN single point with electric field gradients on a coarser k-mesh as a check (16 atoms, 490 k-points): 1.7 min on 4 vCPUs (Intel Xeon).", "r²SCAN single point (16 atoms, 490 k-points): 14 s on 16 vCPUs (AMD EPYC).", "Together these used 16 vCPU-minutes."]}}